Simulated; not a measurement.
{"formula": "Ti5NbPd4", "space_group": "P4/mmm", "property": "electric field gradients and quadrupole couplings", "method": {"name": "r²SCAN", "program": "our DFT code", "known_error": "In our tests on 74 crystals, none a known magnet or with a U, 83 quadrupole couplings lay typically 10% from the measured ones, but small ones can be far off, and in four salts with nearly degenerate d orbitals Fe's Mössbauer splittings were mostly 1.6 to 3 times too large."}, "notes": ["The gradients are for atoms at rest. Vzz is the tensor's principal value of largest size. A coupling is the size of eQVzz/h, for the isotope's tabulated quadrupole moment Q (Stone, IAEA, INDC(NDS)-0833, 2021). A site's number counts its element's sites in the structure's order.", "The gradients are those of the magnetic state, whose order, uneven filling of the orbitals or slight distortion can give a site a gradient or an asymmetry that the structure's symmetry forbids. Where it makes a site's atoms differ, the largest is given. An NQR line leaves out the hyperfine field of that order, which would split it.", "The remaining notes are on the crystal's structure and ground state.", "r²SCAN can give a metal moments that are too large, or that the real one lacks, and can choose the wrong order."], "caution": "Some of these results are doubtful; see the notes after them.", "structure": {"cell": {"a": 3.288, "c": 14.856}, "sites": [["Ti", "1a", 0, 0, 0], ["Ti", "2g", 0, 0, 0.195], ["Ti", "2g", 0, 0, 0.3966], ["Nb", "1d", 0.5, 0.5, 0.5], ["Pd", "2h", 0.5, 0.5, 0.0961], ["Pd", "2h", 0.5, 0.5, 0.2887]], "relaxed_in": "r²SCAN", "starting_structure": "a calculated one from the Alexandria database"}, "values": {"sites": {"Ti1": {"Vzz_1e21_V_per_m2": -0.6, "asymmetry": 0.0, "isotope": "49Ti", "quadrupole_coupling_size_MHz": 3.58, "highest_NQR_line_MHz": 0.767}, "Ti2": {"Vzz_1e21_V_per_m2": 0.02}, "Ti3": {"Vzz_1e21_V_per_m2": 0.83, "asymmetry": 0.0, "isotope": "49Ti", "quadrupole_coupling_size_MHz": 4.96, "highest_NQR_line_MHz": 1.06}, "Nb": {"Vzz_1e21_V_per_m2": 7.92, "asymmetry": 0.0, "Vzz_axis": "along c", "isotope": "93Nb", "quadrupole_coupling_size_MHz": 61.3, "highest_NQR_line_MHz": 10.2}, "Pd1": {"Vzz_1e21_V_per_m2": -5.59, "asymmetry": 0.0, "isotope": "105Pd", "quadrupole_coupling_size_MHz": 89.3, "highest_NQR_line_MHz": 26.8}, "Pd2": {"Vzz_1e21_V_per_m2": -6.22, "asymmetry": 0.0, "isotope": "105Pd", "quadrupole_coupling_size_MHz": 99.3, "highest_NQR_line_MHz": 29.8}}}, "ground_state": {"method": "r²SCAN", "program": "our DFT code", "energy_above_hull_meV_per_atom": 56, "magnetic_order": "antiferromagnetic"}, "notes_on_the_results": {"notes": ["By Löwdin's projections, Nb's d orbitals hold 4.63 electrons, and dxy + dx²−y² − (dxz + dyz)/2 − dz² is +0.05, with z along the axis of Vzz. These counts move charge from anions to cations, so they compare only between sites with like neighbours, and to about 0.03 electron. A positive imbalance makes Vzz more positive, but uneven p orbitals, which aren't counted, often outweigh it.", "The gradient at Pd1 and Pd2 is what is left of large parts that cancel. In our repeats of gradients over 0.3 × 10²¹ V/m² that passed our other checks, our DFT code's and VASP's sizes differed by over a quarter at 3 of 36 sites of Pd and 12 of 55 of Pt.", "At Ti1, Ti2, Ti3, Pd1 and Pd2, a coarser mesh of k-points may change the gradient by up to a quarter, or by 0.04 × 10²¹ V/m² where it is small.", "At Ti2 the asymmetry comes out as 0.00, and 49Ti's coupling and highest NQR line as 0.119 and 0.026 MHz. Only Vzz is given as a value, and it shows only that the gradient is near zero, since in a metal so small a one may be mostly the k-mesh's noise."]}, "run_times": {"this_property": ["Our DFT code, r²SCAN single point with electric field gradients, 2 runs (20 atoms, spin-polarised): 42 s (288 k-points) and 62 s (675 k-points) on 16 vCPUs (AMD EPYC).", "Our DFT code, r²SCAN single point (20 atoms, 288 k-points, spin-polarised): 68 s on 16 vCPUs (AMD EPYC).", "Together these used 46 vCPU-minutes."]}}